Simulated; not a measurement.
{"formula": "HgMn4Br8", "space_group": "R-3m", "property": "magnetic ground state among collinear orders", "method": {"name": "r²SCAN+U+rVV10 (U = 1.7 eV on Mn)", "program": "dft", "known_error": "On oxides and halides with a U in our tests, it told rightly whether a magnet has a net moment or is an antiferromagnet in 158 of 184, missed measured ordered moments by 0.3 μB on average, and gave an order to 10 of 11 that really have none. Its competing phases and elements may have used any of our builds. Put on one zero, their energies agreed within 0.13 meV per atom in nine of ten, but about one magnetic run in fifty ended in another state."}, "notes": ["The moments are spins alone, and a site's is that within a sphere whose radius is about 0.4 of its atom's shortest bond.", "A label such as Mn1 counts that element's sites, in the structure's order.", "The values with spin–orbit coupling rest on a further run, with no atom moved and the spins started along c. All the others leave it out.", "In our tests on five chlorides and bromides, the gap in r²SCAN with a U was up to 1.5 eV too narrow."], "caution": "Some of these results are doubtful; see the notes after them.", "values": {"magnetic_order": "ferromagnetic", "kind_of_order_is_decided_in_this_method": false, "net_moment_μB_per_formula_unit": 20.0, "magnetisation_T": 0.51, "site_moments_μB": {"Mn1": 4.56, "Mn2": 4.57, "Br1": 0.07, "Br2": 0.07}, "with_spin_orbit": {"sizes_of_spin_moments_μB": {"Mn": 4.57}, "net_spin_moment_μB_per_formula_unit": 20.0}, "without_it_on_the_same_k_points": {"sizes_of_spin_moments_μB": {"Mn": 4.57}, "net_spin_moment_μB_per_formula_unit": 20.0}, "list_of_orders": [{"order": "spins opposed in none of the Mn1–Mn2 pairs at 3.86 Å, none of the Mn2–Mn2 pairs at 3.86 Å and all of the Mn1–Mn2 pairs at 9.16 Å", "energy_meV_per_magnetic_atom": -0.2}, {"order": "parallel spins", "energy_meV_per_magnetic_atom": 0}, {"order": "spins opposed in 1/3 of the Mn1–Mn2 pairs at 3.86 Å, 1/3 of the Mn2–Mn2 pairs at 3.86 Å and 1/3 of the Mn1–Mn2 pairs at 9.16 Å", "energy_meV_per_magnetic_atom": 0.2}, {"order": "spins opposed in all of the Mn1–Mn2 pairs at 3.86 Å, none of the Mn2–Mn2 pairs at 3.86 Å and none of the Mn1–Mn2 pairs at 9.16 Å", "energy_meV_per_magnetic_atom": 1.9}]}, "structure": {"cell": {"a": 7.72, "c": 26.656}, "sites": [["Hg", "3a", 0, 0, 0], ["Mn", "3b", 0, 0, 0.5], ["Mn", "9d", 0.5, 0, 0.5], ["Br", "6c", 0, 0, 0.2239], ["Br", "18h", 0.1663, 0.8337, 0.5569]], "relaxed_in": "r²SCAN+U+rVV10 (U = 1.7 eV on Mn)", "starting_structure": "a calculated one from the Alexandria database"}, "ground_state": {"method": "r²SCAN+U+rVV10", "program": "dft", "energy_above_hull_meV_per_atom": 72}, "notes_on_the_results": {"notes": ["By their coarse meshes of k-points, the list's energies can be several meV off.", "The crystal's strongest bonds, judged by their lengths, formed layers before its relaxation, and now form a three-dimensional network.", "The magnetic order is undecided, since the lowest states are too close to rank with confidence. One of them has opposed spins and no net moment, and the values are for another.", "No state is clearly lower than this one, of those found from nine collinear starts. The list's distances and energies, per Mn, are from rougher runs with fewer k-points, on the structure relaxed from parallel spins. With the full k-points, and relaxed only where that promised a gain, the best other state lies 0.2 meV per Mn lower. That is so slight that parallel spins are shown by convention. The gap depends on the order: in r²SCAN+U+rVV10 and on the same k-points, another state, with opposed spins and no net moment, has a gap that is 0.14 eV wider. In the rougher runs, an opposed order at +1.7 meV per Mn has a gap in r²SCAN+U+rVV10 that is 0.37 eV wider than parallel spins'. The list leaves out further states, from +1.0 up."]}}